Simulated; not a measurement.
{"formula": "YSc6Zr", "space_group": "P-6m2", "property": "surface energy and work function", "of": {"face": "(1 0 -1 0)", "terminations": ["2 Sc, with YSc at 0.99 Å beneath it as cut", "2 Sc, with ScZr at 0.93 Å beneath it as cut"]}, "method": {"name": "r²SCAN on a slab", "program": "dft", "known_error": "In our r²SCAN tests on four faces of Fe and Ni, work functions were 0.25 to 1.0 eV too low, and Fe's mean surface energy matched measurement; other magnets' are untested."}, "notes": ["The slab was started in the crystal's magnetic order, and no other was tried at the face.", "The surface stress is rough: in our test on one face of a metal, it went from 0.8 to 1.9 N/m with the mesh and the thickness.", "The moments are sizes, for each element's outermost atoms, however deep those lie. Each is within a sphere whose radius is about 0.4 of its atom's shortest bond, so a change in that bond at the face changes the value by that alone.", "The cut breaks 22.6 Sc–Sc (3.26 to 3.36 Å), 5.6 Sc–Zr (3.33 Å) and 5.6 Y–Sc (3.33 Å) bonds per nm², for the two new faces together.", "The slab's two sides differ, so its energy and stress are their means, and any pair of numbers is in the order of the terminations.", "The slab is bare and stoichiometric. A learned potential (PET-OMat) chose its cut and starting positions, from which r²SCAN relaxed it, with its middle held. A reconstruction may have been missed, and no other thickness was tried.", "The remaining notes are on the crystal's structure and ground state.", "r²SCAN can give a metal moments that are too large, or that the real one lacks, and can choose the wrong order."], "structure": {"cell": {"a": 6.666, "c": 5.319}, "sites": [["Y", "1a", 0, 0, 0], ["Sc", "3j", 0.4988, 0.5012, 0], ["Sc", "3k", 0.8296, 0.1704, 0.5], ["Zr", "1d", "1/3", "2/3", 0.5]], "relaxed_in": "r²SCAN", "starting_structure": "a calculated one from the Alexandria database", "slab": {"atoms": 16, "thickness_A": 11.5, "surface_cell": {"a": 5.32, "b": 6.67, "gamma": 90.0}}}, "values": {"mean_surface_energy_J_per_m2": 1.29, "work_function_eV": [3.56, 3.46], "mean_tensile_surface_stress_averaged_over_directions_N_per_m": 0.3, "outer_atoms_move_out_from_slab_middle_A": [{"Sc": -0.17}, {"Sc": -0.07}], "moment_within_spheres_of_topmost_atoms_μB": [{"Sc": 0.18, "Zr": 0.2}, {"Sc": 0.15, "Zr": 0.69}], "their_moment_within_spheres_in_the_crystal_μB": [{"Sc": 0.32, "Zr": 0.59}, {"Sc": 0.34, "Zr": 0.59}]}, "ground_state": {"method": "r²SCAN", "program": "dft", "energy_above_hull_meV_per_atom": 41, "magnetic_order": "ferromagnetic"}, "notes_on_the_results": {"notes": ["Another cut of this face gives 1.33 J/m², as the mean of its two sides."]}, "run_times": {"this_property": ["The learned potential PET-OMat, first guess at the structure, which DFT may not use (8 atoms): 10 s on 4 vCPUs (AMD EPYC).", "The learned potential PET-OMat, screening and relaxations of candidate slabs, 3 runs (at most 96 atoms): from 37 s (1 face) to 2.1 min (12 faces) on 16 vCPUs, summing to 3.4 min.", "r²SCAN relaxation in a fixed cell, 5 runs (spin-polarised, cell with vacuum): from 85 s (16 atoms, 36 k-points, 6 steps) to 10 min (24 atoms, 36 k-points, 6 steps) on 16 vCPUs, summing to 26 min.", "r²SCAN single point, 8 runs (spin-polarised): from 24 s (8 atoms, 1,053 k-points) to 14 min (24 atoms, 81 k-points, cell with vacuum) on 16 vCPUs (Intel Xeon), summing to 37 min.", "Together these used 18 vCPU-hours.", "These runs were for 5 cuts of its faces together."]}}